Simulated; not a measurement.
{"material": "amorphous Fe₆₂B₂₆Mo₁₂", "nominal_atomic_percent": {"B": 26.0, "Fe": 62.0, "Mo": 12.0}, "how_its_cells_were_made": "The learned potential PET-OMat-S 1.0 cooled 4 melts of about 100 atoms (starting temperature 2700 to 3400 K) at 75 to 94 K/ps, with its pressure corrected to DFT's, to 45% of their starting temperature, and then to 300 K in a few ps. VASP, in r²SCAN at one k-point, with collinear spin from a ferromagnetic start, then relaxed each glass's atoms and volume at 0 K. So fast a quench leaves more disorder than a real glass has, and the composition may really crystallise or unmix.", "cell": "Number 2 of 4. One cell's values scatter about the glass's.", "atoms_in_the_cell": {"B": 26, "Fe": 62, "Mo": 12}, "structure": {"method": "A learned potential's quench, relaxed in r²SCAN by VASP.", "cubic_cell_side_angstrom": 10.219, "positions_angstrom": {"B": [[2.33, 5.03, 0.22], [2.99, 10.16, 0.06], [6.78, 8.83, 5.73], [1.94, 1.74, 2.68], [5.55, 1.55, 1.33], [6.29, 9.14, 9.25], [8.68, 3.53, 0.71], [0.1, 9.29, 2.57], [1.86, 8.48, 7.15], [8.03, 9.26, 9.59], [3.96, 2.06, 5.23], [1.18, 6.39, 0.16], [6.85, 2.28, 4.98], [4.36, 2.53, 0.32], [0.61, 3.17, 8.41], [2.09, 4.88, 3.73], [5.78, 1.66, 7.71], [5.46, 3.36, 1.55], [3.35, 9.4, 6.22], [0.26, 1.92, 5.65], [5.45, 6.47, 0.6], [6.46, 7.41, 4.68], [6.29, 3.71, 7.93], [8.72, 5.02, 4.56], [9.29, 9.87, 8.6], [7.15, 1.05, 3.74]], "Fe": [[5.38, 9.33, 7.28], [2.34, 5.34, 5.83], [7.64, 2.35, 6.91], [6.15, 7.06, 6.75], [4.87, 0.67, 9.47], [4.71, 8.54, 4.7], [3.37, 6.61, 1.08], [7.76, 8.64, 7.64], [2.15, 1.95, 9.82], [4.5, 4.68, 10.14], [7.47, 6.17, 3.41], [6.61, 4.03, 3.68], [9.73, 8.62, 4.36], [4.34, 2.88, 8.48], [3.6, 1.01, 1.62], [7.47, 2.41, 2.03], [7.3, 9.05, 3.73], [3.75, 3.95, 4.48], [8.44, 7.09, 5.45], [5.18, 2.22, 3.44], [3.23, 8.77, 2.45], [6.98, 10.16, 0.88], [4.47, 5.09, 7.32], [7.02, 5.0, 1.13], [0.53, 3.9, 0.15], [1.54, 0.31, 6.41], [3.87, 1.05, 7.01], [5.34, 3.07, 6.13], [4.97, 5.23, 2.42], [5.11, 5.84, 4.84], [3.27, 9.31, 8.4], [0.56, 0.66, 3.96], [2.6, 6.63, 8.62], [0.1, 2.46, 1.98], [1.29, 3.12, 4.12], [5.68, 0.55, 5.29], [0.18, 7.78, 9.0], [0.68, 6.84, 6.55], [7.22, 7.51, 0.16], [8.78, 0.4, 2.52], [3.64, 7.34, 6.54], [9.85, 1.55, 7.6], [9.23, 5.97, 0.4], [9.65, 9.11, 0.57], [8.65, 7.77, 2.2], [2.08, 8.37, 0.13], [5.44, 10.12, 2.73], [0.58, 5.36, 8.49], [6.51, 5.52, 8.96], [5.68, 7.54, 2.5], [4.76, 8.82, 0.55], [4.92, 7.32, 8.9], [3.16, 6.56, 3.55], [2.5, 4.14, 8.6], [1.02, 7.57, 2.14], [9.14, 4.54, 2.51], [1.25, 0.27, 1.38], [7.34, 0.62, 8.45], [1.11, 5.27, 2.01], [1.1, 10.16, 8.92], [9.99, 9.01, 6.81], [0.34, 6.03, 4.22]], "Mo": [[6.64, 2.62, 9.86], [7.22, 4.8, 6.2], [1.88, 8.38, 4.81], [8.62, 3.92, 8.68], [9.24, 1.44, 10.13], [8.59, 6.41, 7.89], [2.14, 2.77, 6.63], [8.87, 2.7, 4.29], [10.03, 4.16, 6.3], [3.01, 3.57, 1.9], [3.12, 0.49, 4.18], [8.41, 0.33, 5.54]]}}, "density": {"method": "The volume that VASP's r²SCAN gave after the learned potential's quench.", "known_error": "Against 31 measured amorphous metals it was 3% high on average, and its root-mean-square error in a change was 9%.", "g_per_cm3": 7.62}}